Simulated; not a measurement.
{"reaction": "[ZnH(SMe)]2 → 2 ZnH(SMe)", "what": "Splitting the dimer of hydrido(methanethiolato)zinc, in the gas", "ligands": {"SMe": "methanethiolato"}, "about": "Each species is calculated as one uncharged molecule in vacuum, in its lowest form found, whatever its form in a real solid, liquid or vapour. Molecules are chosen to fill series, and some have never been made.", "series": ["Splitting the dimer of Zn(SMe)Z, in the gas", "Splitting the dimer of ZnHZ, in the gas"], "method": {"program": "The DFT code, in Gaussian basis sets, with all electrons and scalar relativity (X2C).", "structures": "Shapes, conformers and spins were searched with the learned potential OrbMol-v2. The lowest few of each spin were then relaxed in PBE0-D3(BJ), which also gave the harmonic vibrations. That used x2c-TZVPPall on C and H, and the energies' basis on other atoms.", "energies": "Single points on those structures, each with a search for lower electronic states, in x2c-TZVPPall (quadruple zeta from K on) with added diffuse functions, and with no counterpoise correction. Open shells are unrestricted, and so is a singlet where that lowers it. Each species has the spin that is lowest in ωB97M-V, which is the main method. ωB97M(2) is a double hybrid.", "CCSD(T)": "On restricted Hartree–Fock orbitals, in x2c-TZVPPall, plus MP2's change on going to x2c-QZVPPall with added diffuse functions. Hf to Hg instead have cc-pwCVTZ-PP and cc-pwCVQZ-PP, with core potentials. The valence is correlated, with any shells just under it, and the rest is frozen. It isn't extrapolated to a complete basis.", "thermal_terms": "An ideal gas at 1 bar, of rigid rotors with PBE0-D3(BJ)'s unscaled harmonic vibrations. The entropy of modes under about 100 cm⁻¹ is damped by Grimme's formula. Only one conformer counts, so entropies and free energies of floppy molecules are rough. All the methods share these terms, and the spin–orbit shift.", "charges_and_bond_orders": "Intrinsic charges and spin populations come from the DFT code's own form of intrinsic atomic orbitals, and bond orders are Wiberg–Mayer indices in similar orbitals.", "spin_orbit_coupling": "Only degenerate radicals' first-order lowering is counted, from their PBE0 orbitals, or for a free atom from the DFT code's built-in PBE atom."}, "check_against_measurements": "This reaction counts as unchecked, as the check had too few cases like it. On 20 measured enthalpies of splitting dimers (halides of Li, Na, K, Al, Ga, In, Sn and Fe, and Al2Me6), ωB97M-V is off by a mean of 5 kJ/mol (3.1%), and passes the marks that were set beforehand.", "check_of_the_search": "Of 139 random reactions that were searched again, with 2.5 times the effort and other random starts, 0 of 263 species and 2 of 32 saddles came out over 4 kJ/mol lower. The largest fall in a barrier was 41 kJ/mol (13%). The reaction enthalpies moved by a mean of 0.1 kJ/mol (0.04%). That leaves out 1 whose repeat hadn't ended.", "products_less_reactants": {"enthalpy_at_298_K_kJ_per_mol": {"ωB97M-V": 111.0, "PBE0-D3(BJ)": 118.8, "r²SCAN-D4": 120.3, "ωB97M(2)": 116.1, "CCSD(T)": 121.2}, "agreement": "The 5 values agree on its sign. They span 10 kJ/mol, or 9% of ωB97M-V's.", "its_parts_kJ_per_mol": {"ωB97M-V electronic energy": 115.2, "spin–orbit shift": 0.0, "PBE0-D3(BJ) zero-point energy": -2.2, "heating to 298 K": -2.0}, "PBE0-D3(BJ)_entropy_at_298_K_J_per_mol_K": 172, "ωB97M-V_Gibbs_energy_at_1_bar_kJ_per_mol": {"298 K": 60, "500 K": 22, "700 K": -14}, "D3(BJ)_dispersion's_part_of_PBE0's_value_kJ_per_mol": 16.3}, "ceilings_on_the_rate": {"method": "A rough ceiling, as no path was searched: the equilibrium constant, times the rate at which the two products would rejoin if every collision of hard spheres 5 Å across did so, and at most kT/h. A barrier to rejoining, a change of spin or the need to line up makes the real rate lower, perhaps by powers of ten. It's the forward rate alone, in the high-pressure limit, so a small molecule at a reactor's pressure can be far slower, and a surface far faster. The rates aren't checked against measurements, and an error of 10 kJ/mol changes one 8-fold at 300 °C. The methods share their entropies, whose error can be tenfold too, and isn't in the spread.", "200 °C": {"log10_of_the_rate_per_s": {"ωB97M-V": 6.4, "PBE0-D3(BJ)": 5.5, "r²SCAN-D4": 5.4, "ωB97M(2)": 5.8, "CCSD(T)": 5.3}, "spread_across_methods_in_powers_of_ten": 1.1, "in_ωB97M-V": {"set_by": "the products' parting", "ΔH_kJ_per_mol": 108, "log10_of_the_prefactor_of_exp(−ΔH/RT)_per_s": 18.3}}, "300 °C": {"log10_of_the_rate_per_s": {"ωB97M-V": 8.5, "PBE0-D3(BJ)": 7.8, "r²SCAN-D4": 7.7, "ωB97M(2)": 8.1, "CCSD(T)": 7.6}, "spread_across_methods_in_powers_of_ten": 0.9, "in_ωB97M-V": {"set_by": "the products' parting", "ΔH_kJ_per_mol": 106, "log10_of_the_prefactor_of_exp(−ΔH/RT)_per_s": 18.2}}, "400 °C": {"log10_of_the_rate_per_s": {"ωB97M-V": 10.0, "PBE0-D3(BJ)": 9.4, "r²SCAN-D4": 9.3, "ωB97M(2)": 9.6, "CCSD(T)": 9.3}, "spread_across_methods_in_powers_of_ten": 0.8, "in_ωB97M-V": {"set_by": "the products' parting", "ΔH_kJ_per_mol": 104, "log10_of_the_prefactor_of_exp(−ΔH/RT)_per_s": 18.2}}}, "species": [{"species": "[ZnH(SMe)]2", "name": "hydrido(methanethiolato)zinc dimer", "formula": "C2H8S2Zn2", "spin": "singlet", "starts_relaxed": {"by the learned potential": 64, "by DFT, until clearly higher": 2}, "in_PBE0-D3(BJ)": {"bonds_to_the_centre": [{"ligand": "H", "count": 2, "distances_Å": {"Zn–H": 1.534}, "bond_order": 0.59, "relaxed_force_constant_N_per_m": 212, "ligand's_intrinsic_charge_e": -0.5}, {"ligand": "SMe", "count": 2, "binds": "bridging", "distances_Å": {"Zn–S": [2.339, 2.341]}, "sum_of_those_bonds'_orders": 0.54, "ligand's_intrinsic_charge_e": -0.65}], "angles_degrees": {"H–Zn–S": [136], "S–Zn–S": [88]}, "distance_between_the_centres_Å": 3.009, "bond_order_between_the_centres": 0.0, "centre's_charge_e": {"intrinsic": 1.15, "Bader": 0.81}, "dipole_moment_D": 0.82, "highest_filled_level_eV": -7.06, "orbital_gap_eV": 5.77, "zero_point_energy_kJ_per_mol": 239.9, "entropy_at_298_K_J_per_mol_K": 451, "strongest_harmonic_infrared_bands_[cm⁻¹,km/mol]": [[261, 72], [389, 44], [414, 95], [455, 218], [1911, 366]], "atoms_Å": "Zn 0.000 0.000 0.000; H -0.684 -1.357 -0.207; C -2.281 2.463 -0.567; S -0.480 2.223 -0.545; H -2.752 2.040 0.317; H -2.682 1.982 -1.457; H -2.484 3.531 -0.610; Zn 0.312 2.504 1.640; H -0.103 3.338 2.857; C 2.026 -0.228 2.728; S 1.836 0.778 1.226; H 1.064 -0.478 3.167; H 2.618 0.334 3.447; H 2.553 -1.143 2.464"}}, {"species": "ZnH(SMe)", "name": "hydrido(methanethiolato)zinc", "formula": "CH4SZn", "spin": "singlet", "starts_relaxed": {"by the learned potential": 32, "by DFT, until clearly higher": 3}, "in_PBE0-D3(BJ)": {"bonds_to_the_centre": [{"ligand": "H", "count": 1, "distances_Å": {"Zn–H": 1.516}, "bond_order": 0.59, "relaxed_force_constant_N_per_m": 229, "ligand's_intrinsic_charge_e": -0.47}, {"ligand": "SMe", "count": 1, "distances_Å": {"Zn–S": 2.151}, "bond_order": 0.5, "relaxed_force_constant_N_per_m": 213, "ligand's_intrinsic_charge_e": -0.63}], "angles_degrees": {"H–Zn–S": [179]}, "centre's_charge_e": {"intrinsic": 1.1, "Bader": 0.78}, "dipole_moment_D": 1.45, "highest_filled_level_eV": -6.7, "orbital_gap_eV": 5.73, "zero_point_energy_kJ_per_mol": 118.8, "entropy_at_298_K_J_per_mol_K": 312, "strongest_harmonic_infrared_bands_[cm⁻¹,km/mol]": [[403, 29], [459, 116], [1477, 12], [1978, 156], [3067, 28]], "atoms_Å": "Zn 0.000 0.000 0.000; H 0.401 0.743 1.259; C -2.347 -0.871 -1.830; S -0.532 -1.063 -1.793; H -2.693 -1.388 -2.724; H -2.818 -1.329 -0.963; H -2.640 0.175 -1.902"}}], "notes_on_the_results": {"remarks": ["The dimer is bridged by 2 SMe."]}, "run_times": ["search over shapes, conformers and spins, with the learned potential OrbMol-v2, 2 runs (7 to 14 atoms): 34 to 106 s each on 4 vCPUs (AMD EPYC).", "PBE0-D3(BJ) relaxations and vibrations, in the DFT code (14 atoms): 247 s on 8 vCPUs (AMD EPYC).", "single points in four functionals, with PBE0's charges and bond orders, in the DFT code (14 atoms): 128 s on 8 vCPUs (AMD EPYC).", "PBE0-D3(BJ) relaxations and vibrations, in the DFT code (7 atoms): 139 s on 4 vCPUs (AMD EPYC).", "single points in four functionals, with PBE0's charges and bond orders, in the DFT code (7 atoms): 72 s on 4 vCPUs (AMD EPYC).", "CCSD(T) in a triple-zeta basis, and MP2 in a quadruple-zeta one, in the DFT code (14 atoms): 506 s on 16 vCPUs (Intel Xeon).", "CCSD(T) in a triple-zeta basis, and MP2 in a quadruple-zeta one, in the DFT code (7 atoms): 27 s on 8 vCPUs (AMD EPYC)."]}